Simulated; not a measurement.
{"defect": "a vacancy of O", "place": "0.6 Å into the amorphous GeO₂ from interface 1, Ge(110) under GeO₂", "stack": "GeO₂ on Ge(110)", "series": ["the O vacancy in a stack of GeO₂ on Ge(110), by its depth at interface 1, Ge(110) under GeO₂"], "model": "The clean cell has 202 atoms and is 11.4 × 12.0 Å in the plane. It repeats 16 Å of Ge and 12 Å of amorphous GeO₂, with no vacuum. In the plane the Ge has r²SCAN's lattice constant (a = 5.677 Å). The film is one small, fully bonded network of about 3.7 g/cm³, which stands in for the glass. The channel's atoms with one, two and three bonds to O number 10, 0 and 1 at interface 1, and 10, 0 and 1 at interface 2. The cell is one of 48 networks that were annealed by switching bonds under a model of springs, with four H atoms on chosen sorts of site. The learned potential PET-MAD relaxed the lowest, and r²SCAN chose among eight for a low energy, a clean gap, a small field in the channel and a usual density. The cell was aged until 47 anneals and pushes with PET-MAD proposed nothing that r²SCAN put 0.01 eV lower. r²SCAN then relaxed its atoms and its period. A real interface has many local structures, and this is only one.", "method": "Plane-wave PAW DFT in our DFT code, with waves that fade out about a cutoff of 510 eV and end at 561, the one k-point (¼, ¼, ¼) and 0.01 eV of Gaussian smearing. The meta-GGA r²SCAN and the screened hybrid HSE06 each relaxed all the atoms, at a fixed lattice. The learned potential PET-MAD, which knows no charge, relaxed 46 starts near this site and proposed 12 forms. Rough neutral single points, and then the relaxed states' orbitals, suggested which charges could be stable with the Fermi level between about -1.6 and 2.0 eV on HSE06's scale below. No charge past ±4 was tried, nor past ±2 in a cell that differs from the clean one only by an O atom or an added H. r²SCAN relaxed the likeliest forms, and some that were built by rule, with the charge +2, +1, 0, −1 or −2. In each charge that it held, it also relaxed any new form among the lowest two that another learned potential found from those forms and 32 or more distortions. That search had two rounds, whose starts and forms are counted together, repeats included. The second had more and other distortions, and handed up to twice as many forms to r²SCAN. HSE06 relaxed the lowest of them and further starts, with the charge +2, +1 or 0. Each charge's lowest state was then solved again, in every functional, with a free spin and a search for lower electronic states. A charge counts only if it stays at the defect. Its periodic images are removed by this study's own solution of Komsa and Pasquarello's model, with a Gaussian charge and a fitted dipole between layers of calculated permittivity, lined up at the far atoms. As a check, HSE06 relaxed each state again in a cell of twice the area, without that search. A layer's band edges are calculated apart, in the same functional on a k-mesh, and lined up by the potential at its inner atoms. They are the bulk material's, and lack a thin layer's confinement, though a monolayer's are those of the lone sheet. A crystal's have r²SCAN's shift from spin–orbit coupling, which nothing else has, and a glass's lie in the tails of its bands. No energy has vibrations or temperature.", "known_errors": "Against 10 measured levels of dangling bonds at Si and SiC under SiO₂, HSE06 was 0.58 eV off on average (28% of the gap). That failed our check, as it did no better between like cases than predicting no change. On Si its +1/0 levels were on average 0.31 eV too low (28%), and its 0/−1 levels 0.13 eV too high (12%). On SiC those of a C adatom over a second-layer C, which may not be the measured centre, were 2.01 eV too high (62%). Against 46 measured levels of main-group defects in bulk crystals, placed in the middle of such stacks' channels, HSE06 gave a value for 43, and was 0.13 eV off on average (7% of the gap). That missed our marks, but beat predicting no change between like cases. Against 24 measured levels of transition metals placed likewise, HSE06 was 0.18 eV off on average (13% of the gap). That passed our check. Against 9 measured levels in insulators, which are less surely assigned, HSE06 gave a value for 7, and was 0.54 eV off on average (8% of the insulator's calculated gap), mostly too low. That missed our marks, but beat predicting no change between like cases. Against 36 measured valence offsets at insulators, HSE06 was 0.73 eV off on average (36% of their size), mostly too low. That missed our marks, but beat predicting no change between like cases. HSE06's isotropic hyperfine couplings were a median of 22% from 9 measured ones. That missed our marks, but beat predicting no change between like cases. This stack's HSE06 barrier for holes from Ge into amorphous GeO₂, as a mean over its interfaces, is 0.70 eV (17%) under the median of 3 laboratories' measurements, which span 0.9 eV. A 4×4 k-mesh moved r²SCAN's formation energies of seven defects by up to 0.03 eV (about 1%) in a stack on Si that is 12 Å wide, and a Si vacancy's by 0.18 eV (about 5%) in one of 11 Å. The search for forms had one round unless the method says two, and it can miss a lower one, above all in a glass. After one round, a harder search put some charge over 0.1 eV lower in r²SCAN in 18 of 70 random defects, by 0.55 eV on average (19% of those formation energies) and up to 1.3. After two, a third round did so in 8 of 50 others, by 0.47 eV on average (23% of those formation energies) and up to 1.0. A state with fewer than two unpaired electrons had our DFT code's light search for lower electronic states, and its standard one lowered none of 180 such states. In 139 defects, VASP's r²SCAN levels on the same structures differed by 0.02 eV on average (0.8% of the first layer's HSE06 gap).", "notes": ["The defect may have further levels in its own layer's wider gap, since a charge whose orbital lies in the bands of Ge can't be kept on it here.", "At a level outside the gap of Ge, one of the two charges would in time give its carrier to those bands. It stays at the defect here, since this thin cell's gap is wider or its own atoms hold it."], "conventions": "Edges, levels and orbitals count from each functional's own valence edge of Ge, where that layer comes nearest to the defect. A formation energy has the Fermi level there, and exchanges atoms with O₂ molecules. Atoms keep their numbers in the clean stack. The near atoms' places count from the defect's centre, with z across the layers. Each is at its periodic image nearest that, so a bond may cross the cell's edge. An IAO charge is an atom's charge in our DFT code's intrinsic atomic orbitals. A distortion includes any shift of whole layers against each other, which so small a cell can exaggerate.", "the_site_in_the_clean_stack_in_HSE06": {"atoms": [{"atom": "O190", "bonds_angstrom": ["Ge 1.743", "Ge 1.780"], "bond_angles_degrees": [123.5], "iao_charge": -0.81}], "distances_between_its_neighbours_angstrom": [3.1]}, "band_edges_eV": {"HSE06": {"Ge": {"valence": 0.0, "conduction": 0.67}, "amorphous GeO₂": {"valence": -3.21, "conduction": 1.98}}, "HISS": {"Ge": {"valence": 0.0, "conduction": 0.93}, "amorphous GeO₂": {"valence": -3.66, "conduction": 2.62}}, "TASK": {"Ge": {"valence": 0.0, "conduction": 0.73}, "amorphous GeO₂": {"valence": -2.77, "conduction": 2.47}}, "r²SCAN": {"Ge": {"valence": 0.0, "conduction": 0.26}, "amorphous GeO₂": {"valence": -2.55, "conduction": 1.39}}, "G₀W₀ from HSE06, in the bulk crystal, on HSE06's scale, with no like correction to the defect's levels": {"known_error": "G₀W₀'s edges aren't shown to be better than the hybrids'.", "Ge": {"valence": -0.51, "conduction": 0.27}}}, "lowest held charges as the Fermi level rises through the gap of Ge": {"HSE06": ["0"], "HISS": ["0"], "TASK": ["0"], "r²SCAN": ["0"]}, "charge_transition_levels": [{"charges": "+2/+1", "eV": {"HSE06": -0.52, "HISS": -0.46, "TASK": -0.77}, "against Ge": {"under the valence edge": ["HSE06", "HISS", "TASK"]}, "in_HSE06": {"both_charges_can_be_the_lowest": false, "mass_weighted_distortion_angstrom_root_u": 4.0, "from the edges of Ge, eV": {"over_valence": -0.52, "under_conduction": 1.18}, "from the edges of amorphous GeO₂, eV": {"over_valence": 2.69, "under_conduction": 2.5}, "at the fixed atoms of charge +2": {"vertical_level_eV": -0.25, "relaxation_energy_eV": 0.27}, "eV in a cell of twice the area": -0.55}}, {"charges": "+2/0", "eV": {"HSE06": -0.68, "HISS": -0.58, "TASK": -1.02}, "against Ge": {"under the valence edge": ["HSE06", "HISS", "TASK"]}, "in_HSE06": {"both_charges_can_be_the_lowest": true, "mass_weighted_distortion_angstrom_root_u": 21.8, "note": "The two charges differ in their bonds, so the distortion and any relaxation energy include that rebonding, which may have a barrier.", "from the edges of Ge, eV": {"over_valence": -0.68, "under_conduction": 1.34}, "from the edges of amorphous GeO₂, eV": {"over_valence": 2.53, "under_conduction": 2.66}, "eV in a cell of twice the area": -0.69}}, {"charges": "+1/0", "eV": {"HSE06": -0.84, "HISS": -0.7, "TASK": -1.28, "r²SCAN": -1.06}, "against Ge": {"under the valence edge": ["HSE06", "HISS", "TASK", "r²SCAN"]}, "in_HSE06": {"both_charges_can_be_the_lowest": false, "mass_weighted_distortion_angstrom_root_u": 21.4, "note": "The two charges differ in their bonds, so the distortion and any relaxation energy include that rebonding, which may have a barrier.", "from the edges of Ge, eV": {"over_valence": -0.84, "under_conduction": 1.51}, "from the edges of amorphous GeO₂, eV": {"over_valence": 2.36, "under_conduction": 2.82}, "at the fixed atoms of charge +1": {"vertical_level_eV": 0.26, "relaxation_energy_eV": 1.11}, "eV in a cell of twice the area": -0.83}}], "U = E(q+1) + E(q−1) − 2E(q), in eV, by q": {"+1": {"HSE06": -0.33, "HISS": -0.23, "TASK": -0.51}}, "charge_states": [{"charge": "+2", "formation_energy_eV": {"HSE06": 3.95, "HISS": 4.09}, "in_HSE06": {"net_spin_moment_mu_B": 0, "atoms": [{"atom": "Ge117", "bonds_angstrom": {"O168": 1.723, "O181": 1.724, "O165": 1.731, "O175": 1.756}, "bond_angles_degrees": [99.3, 101.9, 102.3, 108.4, 115.4, 125.2], "iao_charge": 1.67, "iao_charge_in_the_clean_stack": 1.65}, {"atom": "Ge85", "bonds_angstrom": {"Ge89": 2.419, "Ge90": 2.438, "Ge79": 2.448}, "bond_angles_degrees": [112.9, 113.8, 117.5], "iao_charge": 0.22, "iao_charge_in_the_clean_stack": 0.47}, {"atom": "Ge112", "bonds_angstrom": {"O143": 1.719, "O157": 1.724, "O175": 1.735, "O158": 1.857}, "bond_angles_degrees": [92.9, 106.6, 106.9, 107.3, 117.4, 121.9], "iao_charge": 1.63, "iao_charge_in_the_clean_stack": 1.67}, {"atom": "O165", "bonds_angstrom": {"Ge117": 1.731, "Ge113": 1.752}, "bond_angles_degrees": [147.6], "iao_charge": -0.84, "iao_charge_in_the_clean_stack": -0.84}], "distances_across_the_defect_angstrom": {"Ge117–Ge85": 4.44}, "new_bonds_angstrom": {"Ge112–O158": 1.86, "Ge117–O165": 1.73}, "broken_bonds_angstrom": {"Ge112–O165": 2.92}, "largest_move_of_a_host_atom_angstrom": {"within 5 Å": 1.44, "beyond": 0.32}, "localised_orbitals": [{"eV": -0.21, "spin": "both", "filling": 0.0, "share_on_the_near_atoms": 0.57, "largest_shares": {"Ge85": 0.41}}], "included_correction_for_periodic_images_eV": 0.31, "near_atoms_angstrom": {"Ge85": [-1.1, -0.12, -1.63], "O175": [-1.04, -2.1, 1.37], "O174": [1.92, 1.93, -0.13], "O168": [-2.02, 0.36, 1.92], "O150": [0.29, 2.06, 2.16], "Ge117": [-1.35, -1.01, 2.71], "O137": [2.1, -2.5, -0.31], "O181": [0.25, -0.62, 3.22], "Ge90": [-2.32, 1.97, -1.35], "Ge118": [1.1, 3.02, 0.96], "Ge79": [0.52, -0.05, -3.46], "Ge89": [-2.38, -2.18, -1.54], "Ge121": [0.97, 0.96, 3.34], "O192": [-3.27, 2.13, 0.14], "Ge124": [-3.19, 1.63, 1.81], "Ge87": [3.22, 2.04, -1.35], "O158": [-0.15, -4.23, 0.17], "Ge112": [-1.25, -3.81, 1.6], "O165": [-2.22, -2.09, 3.75], "O157": [-2.86, -4.2, 1.12], "O143": [-0.62, -4.62, 2.97], "Ge113": [-3.09, -2.32, 5.25]}}, "change of HSE06's formation energy in a cell of twice the area, eV": 0.02}, {"charge": "+1", "formation_energy_eV": {"HSE06": 3.44, "HISS": 3.63, "r²SCAN": 3.74}, "in_HSE06": {"net_spin_moment_mu_B": 1, "atoms": [{"atom": "Ge117", "bonds_angstrom": {"O168": 1.717, "O181": 1.727, "O165": 1.732, "O175": 1.75}, "bond_angles_degrees": [99.8, 101.8, 103.9, 107.9, 115.4, 124.4], "iao_charge": 1.67, "iao_charge_in_the_clean_stack": 1.65}, {"atom": "Ge85", "bonds_angstrom": {"Ge89": 2.459, "Ge90": 2.462, "Ge79": 2.485}, "bond_angles_degrees": [105.1, 106.0, 107.9], "iao_charge": 0.06, "iao_charge_in_the_clean_stack": 0.47}, {"atom": "Ge112", "bonds_angstrom": {"O157": 1.721, "O143": 1.724, "O175": 1.734, "O158": 1.85}, "bond_angles_degrees": [93.3, 107.3, 107.4, 107.6, 117.4, 120.3], "iao_charge": 1.63, "iao_charge_in_the_clean_stack": 1.67}, {"atom": "O165", "bonds_angstrom": {"Ge117": 1.732, "Ge113": 1.745}, "bond_angles_degrees": [148.7], "iao_charge": -0.84, "iao_charge_in_the_clean_stack": -0.84}], "distances_across_the_defect_angstrom": {"Ge117–Ge85": 4.17}, "new_bonds_angstrom": {"Ge112–O158": 1.85, "Ge117–O165": 1.73}, "broken_bonds_angstrom": {"Ge112–O165": 2.96}, "largest_move_of_a_host_atom_angstrom": {"within 5 Å": 1.45, "beyond": 0.33}, "hirshfeld_spins": {"Ge85": 0.5}, "hyperfine_couplings_MHz": [{"atom": "Ge85", "isotope": "Ge-73", "isotropic": -177.8, "principal_values": [-226.3, -153.6, -153.5]}, {"atom": "Ge71", "isotope": "Ge-73", "isotropic": -9.6, "principal_values": [-15.0, -7.1, -6.8]}, {"atom": "Ge81", "isotope": "Ge-73", "isotropic": -7.7, "principal_values": [-12.9, -5.3, -4.9]}, {"atom": "Ge90", "isotope": "Ge-73", "isotropic": 5.7, "principal_values": [-0.7, 8.4, 9.5]}], "localised_orbitals": [{"eV": 0.26, "spin": "down", "filling": 0.0, "share_on_the_near_atoms": 0.6, "largest_shares": {"Ge85": 0.37, "Ge90": 0.07, "Ge79": 0.06}}], "included_correction_for_periodic_images_eV": 0.11, "near_atoms_angstrom": {"Ge85": [-0.87, -0.14, -1.32], "O175": [-1.02, -2.12, 1.39], "O174": [1.96, 1.93, -0.12], "O168": [-2.02, 0.36, 1.97], "O150": [0.3, 2.06, 2.15], "Ge117": [-1.34, -1.03, 2.73], "Ge90": [-2.28, 1.88, -1.37], "O137": [2.12, -2.5, -0.31], "O181": [0.26, -0.63, 3.24], "Ge118": [1.11, 3.02, 0.94], "Ge79": [0.48, -0.04, -3.41], "Ge89": [-2.34, -2.1, -1.55], "Ge121": [0.98, 0.95, 3.33], "O192": [-3.22, 2.13, 0.14], "Ge124": [-3.18, 1.63, 1.8], "Ge87": [3.23, 2.05, -1.37], "O158": [-0.14, -4.24, 0.15], "Ge112": [-1.25, -3.83, 1.58], "O165": [-2.21, -2.09, 3.78], "O157": [-2.86, -4.2, 1.11], "O143": [-0.61, -4.64, 2.96], "Ge113": [-3.1, -2.33, 5.26]}}, "change of HSE06's formation energy in a cell of twice the area, eV": -0.01}, {"charge": "0", "formation_energy_eV": {"HSE06": 2.6, "HISS": 2.93, "r²SCAN": 2.68}, "in_HSE06": {"net_spin_moment_mu_B": 0, "atoms": [{"atom": "Ge117", "bonds_angstrom": {"O175": 1.742, "O181": 1.754, "O168": 1.756, "Ge85": 2.489}, "bond_angles_degrees": [101.0, 101.3, 104.3, 107.4, 108.3, 132.7], "iao_charge": 1.3, "iao_charge_in_the_clean_stack": 1.65}, {"atom": "Ge85", "bonds_angstrom": {"Ge90": 2.462, "Ge89": 2.463, "Ge117": 2.489, "Ge79": 2.53}, "bond_angles_degrees": [94.4, 103.9, 103.9, 105.1, 112.3, 136.5], "iao_charge": -0.07, "iao_charge_in_the_clean_stack": 0.47}], "distances_across_the_defect_angstrom": {"Ge117–Ge85": 2.49}, "new_bonds_angstrom": {"Ge85–Ge117": 2.49}, "largest_move_of_a_host_atom_angstrom": {"within 5 Å": 0.52, "beyond": 0.16}, "included_correction_for_periodic_images_eV": 0.0, "near_atoms_angstrom": {"Ge117": [-0.62, -0.43, 1.19], "Ge85": [-0.94, -0.08, -1.25], "O181": [0.79, -0.35, 2.23], "O175": [-1.07, -2.11, 1.35], "O168": [-1.82, 0.54, 2.03], "O174": [2.02, 2.14, -0.13], "O150": [0.43, 2.4, 2.13], "O137": [2.19, -2.41, -0.26], "Ge90": [-2.26, 2.0, -1.38], "Ge79": [0.53, 0.0, -3.3], "Ge121": [1.2, 1.12, 3.05], "Ge89": [-2.34, -2.09, -1.55], "Ge118": [1.19, 3.32, 0.87], "O192": [-3.12, 2.33, 0.15], "Ge124": [-3.02, 1.76, 1.79], "O158": [-0.07, -4.15, -0.01], "Ge87": [3.27, 2.17, -1.4]}}, "change of HSE06's formation energy in a cell of twice the area, eV": 0.01, "higher_forms_without_the_electronic_search": {"r²SCAN": [{"eV_higher": 0.69, "net_spin_moment_mu_B": 0, "new_bonds_angstrom": {"Ge112–O158": 1.85, "Ge117–O165": 1.74}, "broken_bonds_angstrom": {"Ge112–O165": 3.0}}]}}], "to_add_to_HSE06's_formation_energies_eV": {"with O from amorphous GeO₂ that is in equilibrium with the element Ge": -2.42}, "charges_tried_and_not_held": {"r²SCAN": {"+2": "a hole lay in the stack's own filled states, wholly or in part", "−1": "an electron lay in the stack's own empty states, wholly or in part", "−2": "an electron lay in the stack's own empty states, wholly or in part"}}, "agreement_of_the_functionals": {"formation_energies_of_one_sign": "3 of 3"}, "run_times": ["r²SCAN relaxation in our DFT code, 17 runs (201 to 202 atoms): 109 to 608 s each on 16 vCPUs (AMD EPYC, AMD EPYC 9755, Intel Xeon).", "search of the defect's forms with the learned potential PET-MAD, 2 runs (201 atoms): 273 to 315 s each on 16 vCPUs (AMD EPYC).", "r²SCAN single point with a search for lower states in our DFT code, 5 runs (201 to 202 atoms): 102 to 363 s each on 32 vCPUs (AMD EPYC, Intel Xeon).", "r²SCAN rough single points on the proposed forms in our DFT code, 2 runs (201 atoms): 70 to 127 s each on 16 vCPUs (AMD EPYC, Intel Xeon).", "relaxations with a learned potential, and not DFT, 6 runs (201 atoms): 3 to 9 s each on one shared H100.", "HSE06 relaxation in our DFT code, 3 runs (201 to 202 atoms): 318 to 824 s each on 32 vCPUs (AMD EPYC, Intel Xeon).", "HSE06 single point with a search for lower states in our DFT code (202 atoms): 50 s on one H200.", "HSE06 relaxation in our DFT code, 4 runs (201 to 403 atoms): 20 to 113 s each on one H100.", "HSE06 single point with a search for lower states in our DFT code, 5 runs (201 atoms): 46 to 50 s each on one H100.", "HISS single point with a search for lower states in our DFT code, 3 runs (201 atoms): 57 to 59 s each on one H100.", "HISS single point with a search for lower states in our DFT code (202 atoms): 68 s on one H200.", "TASK single point with a search for lower states in our DFT code, 3 runs (201 atoms): 14 to 27 s each on one H100.", "TASK single point with a search for lower states in our DFT code (202 atoms): 105 s on 32 vCPUs (AMD EPYC).", "r²SCAN relaxation in our DFT code (202 atoms): 15 s on one H100.", "HSE06 relaxation in our DFT code (404 atoms): 1,584 s on 60 vCPUs (AMD EPYC)."]}